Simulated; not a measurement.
{"formula": "BaPt4Ga4", "space_group": "P4_2/nmc", "property": "Bader charges", "method": {"name": "r²SCAN, with Bader's analysis of the density", "program": "our DFT code", "known_error": "In our tests on over 100 crystals, our DFT code's and VASP's mean charges of an element differed by 0.01 e in the median, and by about 0.3 e at most, in perchlorates, where our DFT code's match a calculation with all the electrons."}, "notes": ["A Bader charge is not an oxidation state: in a salt it's usually smaller, and in an alloy it also counts how the atoms share the space.", "Our own script averages the atoms' charges, and gives any maximum of the density on a bond between two like atoms of a non-metal or metalloid to those atoms.", "Electrons between the atoms, as in an electride, count as an atom's unless the density has a maximum there.", "The values leave out spin–orbit coupling."], "values": {"mean_charges_e": {"Ba": 1.37, "Pt": -1.0, "Ga": 0.66}, "mean_basin_volumes_Å3": {"Ba": 24.3, "Pt": 23.5, "Ga": 13.7}}, "structure": {"origin_choice": 2, "cell": {"a": 6.45, "c": 8.321}, "sites": [["Ba", "2a", 0.75, 0.25, 0.75], ["Pt", "8g", 0.25, 0.0445, 0.5676], ["Ga", "8g", 0.25, -0.0021, 0.8712]], "relaxed_in": "r²SCAN", "starting_structure": "a calculated one from the Alexandria database"}, "ground_state": {"method": "r²SCAN", "program": "our DFT code", "energy_above_hull_meV_per_atom": 55, "magnetic_order": "none"}, "run_times": {"this_property": ["Our DFT code, r²SCAN single point with Bader charges (18 atoms, 256 k-points): 51 s on 4 vCPUs (AMD EPYC)."]}}